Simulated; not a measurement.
{"formula": "BaCu2Sb2", "space_group": "P4/nmm", "property": "optical response and colour of a metal", "method": {"name": "r²SCAN", "program": "dft", "known_error": "In our tests on 21 metals, its reflectance near 633 nm missed the measured one by 4 percentage points in the median, but by 19 to 28 in copper, TiN and AuAl₂, and in an earlier test by 38 in VN."}, "notes": ["The spectrum is that of independent particles, without local fields or spin–orbit coupling. The free electrons' damping isn't calculated, but taken as 0.1 eV. The transitions between bands are smeared by 0.1 eV, and their lifetimes, which would smooth peaks and dips, are left out.", "A reflectance is a flat surface's at normal incidence, and the colour is that of its mirror reflection in daylight. They and ε are means over polarisations. The film is free-standing and has that mean ε, and the sunlight is AM1.5G. The sphere is far smaller than the wavelength, and a value for a range is a mean over photon energy. The dip is the lowest clear local minimum from 390 to 750 nm, and its place is only rough.", "r²SCAN puts the filled d bands of Cu too high, so any transitions from them begin too low, in a true metal by some tenths of an eV.", "The lowest plasmon is taken as the first energy at which ε₁ rises through zero with an ε₂ under 2, or under 5 if that zero is sharp. The strongest peak of energy loss can lie far higher. Over 8 eV ε₁ often grazes zero, so the plasmon can be many eV wide, and another zero could have counted. Its energy hasn't been tested against measurement."], "structure": {"origin_choice": 2, "cell": {"a": 4.695, "c": 10.714}, "sites": [["Ba", "2c", 0.25, 0.25, 0.239], ["Cu", "2a", 0.75, 0.25, 0], ["Cu", "2c", 0.25, 0.25, 0.6265], ["Sb", "2b", 0.75, 0.25, 0.5], ["Sb", "2c", 0.25, 0.25, 0.8745]], "relaxed_in": "r²SCAN", "starting_structure": "a calculated one from the Materials Project"}, "values": {"unscreened_plasma_energy_of_free_electrons_eV": 4.53, "least_unscreened_plasma_energy_over_polarisations_eV": 2.37, "polarisation_of_plasmon_and_onset": "across c", "lowest_plasmon_eV": 12.37, "interband_onset_eV": null, "reflectance_percent": {"450 nm": 48, "550 nm": 39, "633 nm": 34, "650 nm": 33}, "permittivity_at_633_nm": {"ε1": 9.0, "ε2": 7.2}, "dip_in_reflectance": {"wavelength_nm": 670, "reflectance_percent": 32}, "interband_ε2": {"0.5 eV": 39, "0.75 eV": 21, "1 eV": 12, "1.25 eV": 5.9, "1.5 eV": 4.7, "2 eV": 7.7, "3 eV": 15, "5 eV": 7.1}, "colour_CIELAB": {"L*": 69, "a*": -3, "b*": -9, "C*": 10}, "sunlight_absorbed_by_an_opaque_piece_percent": 50, "daylight_through_a_10_nm_film_percent": 34, "width_of_hyperbolic_range_eV": 0.24, "absorption_of_a_small_sphere_in_water_um2_per_um3": {"400 to 700 nm": 13, "700 to 1350 nm": 11}, "mean_interband_ε2_from_800_to_2500_nm": 14}, "ground_state": {"method": "r²SCAN", "program": "dft", "energy_above_hull_meV_per_atom": 0, "magnetic_order": "none"}, "notes_on_the_results": {"notes": ["The free electrons' plasma energy is 4.53 eV (5.3 across c and 2.4 along c). The plasmon is given for light polarised across c, where the crystal conducts best. That polarisation's ε₁ first rises through zero at 1.72 eV, but with an ε₂ of 6.6 that is too damped to count as a plasmon. The lowest zero that is sharp, or has little loss, is the plasmon at 12.37 eV.", "Up to 8 eV, the mean ε₂ of the transitions between bands has a local peak of 17 at 2.6 eV. For light polarised across c, the ε₂ of the transitions between bands is already over 1 at 0.3 eV, the lowest energy that is looked at, so no onset is given. A clear window, in which it stays under 1 just above the plasmon, is looked for only where the plasmon lies under 5 eV.", "At 633 nm, depending on the polarisation, it reflects 31% across c and 40% along c, a contrast of 9 points.", "Between 0.5 and 5 eV, a small sphere of it in water absorbs with its most prominent peak at 1.59 eV, where its cross-section for each volume is 18 μm² per μm³ and ε is −2.8 + 6.6i for the polarisation that absorbs most. By 5 eV that cross-section has risen further, to 71. The sphere's plasmon needs ε₁ near −3.5 and a small ε₂.", "From 1.19 eV to 1.43 eV the crystal is hyperbolic: ε₁ is negative for one polarisation and positive for another, and in both larger in size than ε₂. The loss matters least at 1.27 eV, where ε is −13 + 8.6i across c and 4.9 + 3.1i along c. Its lower end is set by the positive ε₁, where ε is 3.0 + 3.3i along c. Its upper end is set by the negative ε₁, where ε is −6.9 + 7.0i across c."]}, "run_times": {"this_property": ["r²SCAN single point with independent-particle optics (10 atoms, 256 k-points, 77 empty bands): 79 min on 4 vCPUs (Intel Xeon)."]}}